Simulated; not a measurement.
{"material": "amorphous SiO₂/largely crystalline HfO₂ with an oxide layer of 75% Ag and 25% B", "family": "dipole layers between amorphous silica and largely crystalline hafnia", "design": {"dopant": "B", "codopant": "Ag", "share": 75}, "added_cations_1e14_per_cm2": {"Ag": 5.44, "B": 1.81}, "method": "Learned potentials made this structure. NEP89 quenched the two films, and PET-MAD relaxed them, and then, with every mass set to 25 u, melted the middle of the stack at 5000 K, held it at 3200 K for 4.5 ps, cooled it to 1400 K in 9 ps and then to 100 K, and relaxed it. r²SCAN at 500 eV (PAW, Γ point, dipole correction) then relaxed it for up to 12 steps, towards 0.12 eV/Å. Atoms tagged 0 stayed where the potentials put them, and those tagged 2 moved as one body. The undoped stacks' and crystalline oxides' values were calculated beforehand in the DFT code, with the same PAW files. A threshold shift is the vacuum step of a blank, which is the same stack with a layer of HfO₂, less this stack's.", "check_against_measurements": "This method missed its check: for six elements, differences between mean shifts were 0.32 V off, where 0.25 was allowed and predicting no change gives 0.44. That supports a large change's direction, and not its size. The other quantities are unchecked. No measured shift was compared for Ag. No measured shift was compared for B.", "limits": "There is no silicon channel, gate metal or fixed charge, and the layer was put at the interface by hand. The potentials have no explicit long-range electrostatics. PET-MAD's energies favour large dipoles more than r²SCAN's do, so it probably exaggerates differences between layers. The slab's free faces can set its gap. The melt's height is fixed by an assumed volume for each oxide, which the added thickness mostly repeats.", "note": "This is one small glass. Its step scatters from glass to glass by 0.6 to 1.2 V, depending on the layer, so only the mean of many is a prediction. A state's shares are as the DFT code divides it among the atoms, and another division would give other shares.", "zero_of_the_shifts": "The blank only adds HfO₂ to HfO₂, which should shift nothing, yet its vacuum step lies 0.26 ± 0.05 V from that of the stack with no layer, for an unknown cause. So the zero of these shifts is unsure by about that much, and those from the blank were mostly more negative than the measured ones.", "threshold_shift_of_all_cells_V": {"mean": -0.777, "standard_error": 0.094, "cells": 124, "mean_from_the_stack_with_no_layer": -0.51}, "r2SCAN": {"vacuum_step_hafnia_less_silica_eV": -0.599, "slab_gap_eV": 2.472, "highest_filled_state_shares": {"Si": 0.03, "O": 0.35, "Hf": 0.0, "Ag": 0.62, "B": 0.0}, "lowest_empty_state_shares": {"Si": 0.04, "O": 0.43, "Hf": 0.05, "Ag": 0.47, "B": 0.01}, "threshold_shift_V": -0.927, "largest_force_left_eV_per_angstrom": 0.08, "dopants": {"Ag": {"effective_coordination_number": 3.21, "oxygen_bond_angstrom": 2.357, "share_of_its_oxygens_on_Si": 0.5, "share_of_its_oxygens_on_Hf": 0.5}, "B": {"effective_coordination_number": 2.97, "oxygen_bond_angstrom": 1.384, "share_of_its_oxygens_on_Si": 0.17, "share_of_its_oxygens_on_Hf": 0.83}}, "Si_O_Si_bridges": 46, "oxygens_on_one_Si": 4, "O_O_bonds": 0}, "structure_from_the_learned_potentials": {"cell_angstrom": [10.5, 10.5, 29.0], "elements": "Si Si O O Si O Si O Si Si O O O O O O Si O O Si O O Si O O O O O Si O O O O Si O O Si Si O O Si O Si Si O O Si Si O O O O O O Si O O O O O O O Si O O Si O Si Si O O Si O O O Hf Hf O Hf Hf O Hf Hf O O O O O O Hf O O O O O O O O O Hf Hf O O O Hf Hf O O O Hf O O O O Hf O Hf O O Hf Hf O Hf Hf Hf Hf O O O O O Hf O Hf O O O O O Hf O O O Hf Ag O O Ag O B Ag O Ag O Ag Ag O B", "tags": "10101111000111100010000110110000000110011110001110101001110001100001000111221222111212212211122122212112111212222121112212112121112222112121112211111111111111", "positions_angstrom": [[0.908, 4.193, 13.065], [3.743, 7.962, 6.367], [9.641, 7.858, 13.009], [6.683, 7.696, 8.262], [9.256, 6.446, 12.203], [1.246, 7.878, 9.694], [6.215, 9.582, 12.252], [2.714, 5.64, 9.416], [7.82, 4.75, 7.42], [2.595, 2.684, 7.696], [5.491, 1.182, 6.533], [5.413, 0.289, 13.024], [4.983, 5.533, 12.776], [6.748, 2.292, 11.862], [5.979, 9.758, 10.621], [7.615, 5.301, 8.938], [2.109, 6.927, 8.676], [10.08, 1.79, 8.533], [6.092, 6.705, 10.659], [6.416, 6.373, 9.146], [4.412, 10.348, 8.495], [3.906, 3.559, 8.015], [4.159, 0.345, 6.959], [7.793, 9.674, 12.533], [5.756, 8.094, 12.768], [9.396, 4.462, 7.256], [4.372, 2.895, 12.928], [4.444, 1.278, 10.831], [6.806, 7.455, 6.65], [1.114, 6.364, 7.544], [6.284, 1.548, 9.03], [2.072, 2.208, 9.132], [2.573, 7.153, 5.515], [4.028, 4.717, 9.136], [5.128, 5.672, 8.484], [10.473, 3.565, 10.416], [10.091, 8.029, 9.792], [6.64, 1.864, 7.464], [7.368, 5.939, 6.394], [2.408, 4.579, 12.482], [0.828, 1.066, 12.478], [10.236, 5.246, 12.621], [9.35, 9.363, 12.353], [9.496, 8.738, 6.722], [3.752, 9.564, 6.067], [1.523, 3.654, 7.023], [5.323, 1.76, 12.191], [0.543, 2.256, 9.756], [4.363, 4.179, 10.625], [0.493, 5.216, 5.327], [7.686, 6.149, 12.6], [6.892, 3.44, 7.187], [0.56, 2.608, 12.942], [9.544, 8.254, 8.283], [1.056, 6.641, 5.952], [9.445, 6.764, 10.601], [9.754, 9.272, 10.771], [2.268, 0.49, 12.87], [3.296, 7.754, 7.931], [2.926, 1.389, 6.806], [8.011, 1.134, 7.067], [10.172, 0.046, 13.062], [3.998, 4.32, 12.206], [10.473, 7.84, 5.77], [5.292, 7.533, 6.034], [9.605, 1.288, 7.039], [10.063, 10.273, 6.657], [5.317, 0.463, 9.732], [0.107, 3.94, 6.319], [7.954, 8.522, 6.18], [10.096, 2.412, 5.93], [6.137, 6.582, 12.263], [3.33, 2.233, 19.719], [5.861, 2.322, 20.019], [1.996, 4.085, 21.856], [8.716, 0.584, 23.238], [7.126, 2.354, 18.427], [4.714, 7.59, 21.663], [3.469, 0.586, 23.248], [6.13, 2.335, 22.137], [8.584, 5.832, 19.703], [1.847, 9.348, 18.396], [1.878, 2.365, 18.222], [9.966, 4.088, 21.652], [0.614, 2.337, 19.945], [9.965, 0.587, 21.656], [4.765, 2.339, 23.614], [5.882, 9.356, 19.922], [4.715, 0.59, 21.66], [0.882, 5.836, 22.138], [3.102, 0.464, 17.806], [8.292, 0.651, 17.95], [0.929, 4.422, 14.661], [9.964, 7.587, 21.653], [1.995, 7.588, 21.858], [5.698, 7.605, 17.989], [10.013, 2.338, 23.612], [7.573, 9.337, 23.662], [7.572, 5.832, 23.667], [7.142, 9.462, 18.272], [6.13, 9.336, 22.14], [2.256, 5.424, 16.244], [8.271, 4.044, 17.942], [2.322, 2.336, 23.673], [9.685, 7.579, 19.493], [9.738, 0.614, 19.507], [3.029, 4.1, 18.233], [2.323, 9.337, 23.672], [0.618, 9.312, 19.998], [3.467, 7.586, 23.249], [7.244, 0.586, 21.846], [4.715, 4.093, 21.662], [1.995, 0.586, 21.859], [2.087, 2.957, 16.168], [0.882, 2.336, 22.141], [5.795, 4.012, 18.041], [7.102, 5.723, 18.272], [5.878, 5.844, 19.937], [10.014, 9.332, 23.612], [8.718, 7.582, 23.239], [9.732, 4.094, 19.508], [7.571, 2.334, 23.661], [4.449, 0.576, 19.506], [4.394, 7.605, 19.569], [0.881, 9.335, 22.141], [1.914, 5.83, 18.302], [7.245, 4.086, 21.847], [0.561, 4.111, 18.04], [8.616, 9.35, 19.706], [3.345, 5.895, 19.828], [7.241, 7.584, 21.854], [3.467, 4.086, 23.248], [10.014, 5.833, 23.609], [8.718, 4.083, 23.237], [0.604, 5.897, 19.952], [3.307, 9.37, 19.838], [4.764, 5.837, 23.624], [8.232, 7.586, 17.914], [2.322, 5.837, 23.668], [4.46, 4.074, 19.581], [2.998, 7.647, 18.009], [8.583, 2.346, 19.818], [4.766, 9.338, 23.618], [6.128, 5.834, 22.145], [8.509, 3.038, 11.07], [0.482, 7.68, 17.897], [0.61, 0.555, 18.027], [9.525, 7.526, 15.937], [6.461, 6.38, 16.181], [1.772, 4.24, 15.718], [2.592, 1.518, 14.691], [6.485, 8.894, 16.227], [2.602, 10.074, 10.658], [0.675, 1.026, 10.849], [4.396, 5.622, 15.977], [4.642, 10.444, 15.955], [5.814, 0.688, 17.984], [6.181, 7.638, 16.637]]}, "structure_after_r2SCAN": {"cell_angstrom": [10.5, 10.5, 29.0], "elements": "Si Si O O Si O Si O Si Si O O O O O O Si O O Si O O Si O O O O O Si O O O O Si O O Si Si O O Si O Si Si O O Si Si O O O O O O Si O O O O O O O Si O O Si O Si Si O O Si O O O Hf Hf O Hf Hf O Hf Hf O O O O O O Hf O O O O O O O O O Hf Hf O O O Hf Hf O O O Hf O O O O Hf O Hf O O Hf Hf O Hf Hf Hf Hf O O O O O Hf O Hf O O O O O Hf O O O Hf Ag O O Ag O B Ag O Ag O Ag Ag O B", "tags": "10101111000111100010000110110000000110011110001110101001110001100001000111221222111212212211122122212112111212222121112212112121112222112121112211111111111111", "positions_angstrom": [[1.022, 4.372, 13.107], [3.743, 7.962, 6.367], [9.79, 7.968, 12.954], [6.683, 7.696, 8.262], [9.33, 6.542, 12.195], [1.271, 7.899, 9.682], [6.278, 9.595, 12.203], [2.716, 5.638, 9.418], [7.82, 4.75, 7.42], [2.595, 2.684, 7.696], [5.491, 1.182, 6.533], [5.522, 0.335, 12.989], [5.097, 5.548, 12.766], [6.836, 2.297, 11.783], [5.971, 9.753, 10.594], [7.615, 5.301, 8.938], [2.109, 6.927, 8.676], [10.08, 1.79, 8.533], [6.128, 6.74, 10.656], [6.416, 6.373, 9.146], [4.412, 10.348, 8.495], [3.906, 3.559, 8.015], [4.159, 0.345, 6.959], [7.856, 9.67, 12.399], [5.802, 8.133, 12.763], [9.396, 4.462, 7.256], [4.494, 2.932, 12.89], [4.471, 1.292, 10.831], [6.806, 7.455, 6.65], [1.114, 6.364, 7.544], [6.284, 1.548, 9.03], [2.072, 2.208, 9.132], [2.573, 7.153, 5.515], [4.028, 4.717, 9.136], [5.128, 5.672, 8.484], [10.509, 3.706, 10.296], [10.129, 8.09, 9.782], [6.64, 1.864, 7.464], [7.368, 5.939, 6.394], [2.507, 4.618, 12.412], [0.818, 1.248, 12.554], [10.315, 5.345, 12.587], [9.432, 9.47, 12.307], [9.496, 8.738, 6.722], [3.752, 9.564, 6.067], [1.523, 3.654, 7.023], [5.409, 1.802, 12.129], [0.538, 2.335, 9.74], [4.439, 4.197, 10.607], [0.493, 5.216, 5.327], [7.769, 6.239, 12.587], [6.892, 3.44, 7.187], [0.609, 2.79, 13.076], [9.544, 8.254, 8.283], [1.056, 6.641, 5.952], [9.446, 6.858, 10.593], [9.876, 9.374, 10.734], [2.229, 0.602, 12.927], [3.296, 7.754, 7.931], [2.926, 1.389, 6.806], [8.011, 1.134, 7.067], [10.147, 0.194, 13.063], [4.092, 4.353, 12.188], [10.473, 7.84, 5.77], [5.292, 7.533, 6.034], [9.605, 1.288, 7.039], [10.063, 10.273, 6.657], [5.314, 0.462, 9.717], [0.107, 3.94, 6.319], [7.954, 8.522, 6.18], [10.096, 2.412, 5.93], [6.218, 6.632, 12.254], [4.391, 2.98, 19.073], [6.917, 3.054, 19.355], [3.043, 4.823, 21.2], [9.763, 1.322, 22.582], [8.178, 3.078, 17.761], [5.761, 8.328, 21.006], [4.516, 1.324, 22.591], [7.177, 3.074, 21.481], [9.614, 6.56, 19.076], [2.88, 10.068, 17.741], [2.921, 3.098, 17.622], [11.014, 4.827, 20.996], [1.652, 3.062, 19.31], [11.012, 1.325, 20.999], [5.812, 3.078, 22.958], [6.924, 10.101, 19.269], [5.762, 1.328, 21.004], [1.93, 6.574, 21.481], [4.14, 1.205, 17.166], [9.337, 1.38, 17.296], [1.197, 4.88, 14.625], [11.011, 8.326, 20.996], [3.042, 8.326, 21.201], [6.72, 8.353, 17.361], [11.06, 3.077, 22.956], [8.62, 10.075, 23.005], [8.62, 6.57, 23.01], [8.177, 10.187, 17.602], [7.177, 10.074, 21.483], [3.005, 6.072, 15.572], [9.313, 4.779, 17.304], [3.369, 3.075, 23.017], [10.712, 8.305, 18.85], [10.77, 1.339, 18.851], [4.093, 4.848, 17.531], [3.37, 10.075, 23.016], [1.658, 10.047, 19.341], [4.514, 8.325, 22.593], [8.292, 1.324, 21.19], [5.762, 4.832, 21.006], [3.042, 1.325, 21.203], [2.979, 3.615, 15.589], [1.929, 3.074, 21.485], [6.829, 4.741, 17.374], [8.137, 6.444, 17.629], [6.91, 6.572, 19.284], [11.061, 10.071, 22.956], [9.766, 8.321, 22.582], [10.749, 4.826, 18.875], [8.619, 3.072, 23.004], [5.508, 1.308, 18.858], [5.42, 8.334, 18.917], [1.928, 10.074, 21.484], [2.923, 6.581, 17.635], [8.292, 4.825, 21.191], [1.596, 4.827, 17.433], [9.651, 10.082, 19.042], [4.373, 6.626, 19.158], [8.289, 8.322, 21.198], [4.514, 4.824, 22.592], [11.061, 6.572, 22.953], [9.765, 4.822, 22.58], [1.643, 6.631, 19.299], [4.342, 10.105, 19.17], [5.812, 6.575, 22.968], [9.261, 8.294, 17.29], [3.369, 6.575, 23.012], [5.502, 4.818, 18.918], [4.037, 8.372, 17.332], [9.619, 3.07, 19.165], [5.814, 10.077, 22.962], [7.175, 6.572, 21.489], [8.559, 3.165, 11.004], [1.517, 8.396, 17.268], [1.651, 1.287, 17.377], [10.526, 7.919, 15.344], [7.423, 7.052, 15.59], [2.399, 4.851, 15.329], [2.961, 1.615, 14.667], [7.52, 9.565, 15.571], [2.553, 10.152, 10.809], [0.653, 1.215, 10.93], [5.312, 6.051, 15.501], [5.544, 11.011, 15.399], [6.854, 1.408, 17.323], [7.184, 8.329, 16.005]]}, "run_times": ["melt and quench of 2 cells with the learned potential PET-MAD, 64 runs (158 atoms): 3,214 to 6,331 s each on 4 vCPUs (AMD EPYC, Intel Xeon).", "r²SCAN relaxation, 126 runs (158 atoms): 135 to 856 s each on 16 vCPUs (AMD EPYC, Intel Xeon).", "HSE06 single point, 4 runs (158 atoms): 378 to 540 s each on 16 vCPUs (AMD EPYC)."]}